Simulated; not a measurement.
{"formula": "Ba2Pd3AuGe4", "space_group": "P-4m2", "property": "orbital make-up of the electronic states", "method": {"name": "r²SCAN, with Löwdin's projections of the states", "program": "our DFT code", "known_error": "In our tests on 61 crystals, our DFT code and VASP agreed within 0.05 eV on a centre and 1 point on a share nine times in ten, but another choice of orbitals often changes a share by 10 to 60% of itself, and typically moves a centre by 0.1 eV, or by 0.3 for an early metal's d and 0.7 for a metal's p."}, "notes": ["Our DFT code projects the states on free atoms' orbitals, made orthogonal by Löwdin's method, and our own script averages over energy, so counts and shares are approximate.", "A shell's centre is the mean energy of the middle 80% of its filled states, over all its element's atoms, and its marks are the means around their 10% and 90% points. Its count includes its share of the bonds, so a formally empty shell has one too.", "Energies are from the Fermi level, and states are counted down to −12 eV, or −17 for Ba 5p, Ge 4s and Ge 4p. A shell may have gaps between its marks, so its centre is a mean and needn't be a level. Weight in a distant band can pull a mark far out, and the centre too.", "Densities of states are of both spins, and are converged to about 5%, except beside narrow peaks and in dips. Those at the Fermi level are averaged over about 0.1 eV, so beside a steep edge they take in its tail.", "The rest of the states lies in shells that aren't named, such as most elements' outer s, or in no orbital, as between the atoms. Most metals' empty p shells aren't projected on, so their neighbours' counts and shares take in part of that weight.", "The empty d shell of Ba is projected on for the shares, and not for the counts.", "The d shell of Ba is wide enough to take in part of the neighbours' states, so its weight at the Fermi level can be too high.", "These states are calculated without spin–orbit coupling, which would split Au 5d and Ba 5p."], "structure": {"cell": {"a": 4.546, "c": 10.395}, "sites": [["Ba", "2g", 0, 0.5, 0.2546], ["Pd", "1a", 0, 0, 0], ["Pd", "2g", 0, 0.5, 0.6198], ["Au", "1b", 0.5, 0.5, 0], ["Ge", "1c", 0.5, 0.5, 0.5], ["Ge", "1d", 0, 0, 0.5], ["Ge", "2g", 0, 0.5, 0.8756]], "relaxed_in": "r²SCAN", "starting_structure": "a calculated one from the Alexandria database"}, "values": {"filled_shells": {"Ba 5p": {"electrons_per_atom": 6.0, "centre_eV": -13.22, "lower_mark_eV": -13.4, "upper_mark_eV": -11.7}, "Pd 4d": {"electrons_per_atom": 9.3, "centre_eV": -3.23, "lower_mark_eV": -4.6, "upper_mark_eV": -1.8}, "Au 5d": {"electrons_per_atom": 9.6, "centre_eV": -5.06, "lower_mark_eV": -6.0, "upper_mark_eV": -3.4}, "Ge 4s": {"electrons_per_atom": 1.6, "centre_eV": -8.38, "lower_mark_eV": -9.9, "upper_mark_eV": -2.4}, "Ge 4p": {"electrons_per_atom": 3.0, "centre_eV": -2.77, "lower_mark_eV": -6.2, "upper_mark_eV": -0.4}}, "states_at_the_fermi_level_per_eV_per_atom": 0.5, "mean_states_per_eV_per_atom_in_ranges_from_the_fermi_level": {"−1.5 to 0 eV": 0.54, "−0.3 to 0 eV": 0.53, "0 to 0.3 eV": 0.51, "0 to 1.5 eV": 0.4}, "shares_at_the_fermi_level_percent": {"Ge 4p": 50, "Ba 5d": 20, "Pd 4d": 17, "Ge 4s": 3, "Au 5d": 3, "the rest": 7}, "states_at_the_fermi_level_per_eV_per_atom_of_its_element": {"Ba 5d": 0.5, "Pd 4d": 0.28, "Au 5d": 0.16, "Ge 4s": 0.042, "Ge 4p": 0.62}}, "ground_state": {"method": "r²SCAN", "program": "our DFT code", "energy_above_hull_meV_per_atom": 46, "magnetic_order": "none"}, "notes_on_the_results": {"notes": ["Within 1.5 eV of the Fermi level the density of states, per eV and atom and averaged over about 0.1 eV, is highest (0.62) at −0.30 eV. Within 1.5 eV of the Fermi level it is lowest (0.25) at the upper end of that range."]}, "run_times": {"this_property": ["Our DFT code, r²SCAN single point with density of states, 2 runs (10 atoms, 256 k-points, 1,575-point k-mesh for the density of states): 29 to 77 s each on 16 vCPUs.", "Of these, the runs added for the analysis of the shells (methods run: r²SCAN) used 21 vCPU-minutes.", "Of these, the runs added for the analysis of the Fermi level (methods run: r²SCAN) used 7.7 vCPU-minutes.", "A calculation may also rest on runs that weren't added for it."]}}